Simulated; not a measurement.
{"formula": "K2EuI4", "space_group": "Pbam", "property": "relaxed structure and formation energy", "method": {"name": "r²SCAN+rVV10", "program": "our DFT code"}, "notes": ["A learned potential took the relaxation's first steps, and DFT finished it. No distortion of lower symmetry was looked for, except any that an order of spins or orbitals brings, so the crystal may be unstable against one.", "The values with spin–orbit coupling rest on a further run, with no atom moved and the spins started along c. All the others leave it out. In our tests on six compounds, our DFT code and VASP differed by 0.01 eV per atom on average in the coupling's effect on the formation energy.", "The hull is built from a list of measured and predicted phases of these elements, in the same method. Most of those were relaxed by a learned potential and then loosely by DFT, which in a few left the potential's cell as it was.", "A label such as I1 counts that element's sites, in the structure's order.", "The formation energy is relative to bcc K, distorted bcc Eu (antiferromagnetic in r²SCAN+rVV10) and solid I₂.", "Our list of phases has no other structure of this formula, so none was compared.", "r²SCAN can make the volume of a compound of divalent Eu 5% too small.", "With spin–orbit coupling a gap in r²SCAN+rVV10 is usually too narrow, so it needn't be nearer the real one than the gap without.", "r²SCAN+rVV10 can choose the wrong magnetic order, or give one to a crystal that really has none."], "caution": "Some of these results are doubtful; see the notes after them.", "values": {"formation_energy_eV_per_atom": -1.765, "energy_above_hull_meV_per_atom": 3, "cohesive_energy_eV_per_atom": 3.2, "band_gap_eV": 1.4, "gap_is_direct": true, "least_direct_gap_eV": 1.4, "density_g_per_cm3": 4.03, "volume_Å3_per_atom": 43.45, "magnetic_order": "ferromagnetic", "kind_of_order_is_decided_in_this_method": false, "net_moment_μB_per_formula_unit": 7.0, "formation_energy_with_spin_orbit_eV_per_atom": -1.746, "band_gap_with_spin_orbit_eV": 1.11, "dimensions_of_bonding": 3, "is_polar": false, "nearest_neighbours_Å": {"Eu–I": 3.2, "K–I": 3.47}, "neighbours": {"K": "7 I (4 at 3.47, 2 at 3.61 and 1 at 4.09 Å)", "Eu": "6 I (2 at 3.20 and 4 at 3.28 Å) [EuI₆ octahedron, angles 85 to 95°]", "I1": "2 Eu at 3.28 Å (95° apart) and 3 K (2 at 3.61 and 1 at 4.09 Å)", "I2": "1 Eu at 3.20 Å and 4 K at 3.47 Å"}, "lowest_mixture_of_other_formulas": [{"formula": "KEuI3", "space_group": "Cmcm", "share_of_atoms": 0.714, "formation_energy_eV_per_atom": -1.798, "structure_is_by_analogy": true}, {"formula": "KI", "space_group": "Fm-3m", "share_of_atoms": 0.286, "formation_energy_eV_per_atom": -1.693, "structure_is_from": "the Materials Project"}], "energy_above_that_mixture_meV_per_atom": 3}, "structure": {"cell": {"a": 8.736, "b": 14.356, "c": 4.85}, "sites": [["K", "4g", 0.0912, 0.3187, 0], ["Eu", "2b", 0, 0, 0.5], ["I", "4g", 0.24, 0.0484, 0], ["I", "4h", 0.1282, 0.7911, 0.5]], "relaxed_in": "r²SCAN+rVV10", "before_relaxation": {"source": "a guess, made by putting other elements into another crystal's structure, and relaxing or resizing it with learned potentials", "space_group": "Pbam", "cell": {"a": 8.921, "b": 14.851, "c": 4.906}, "sites": [["K", "4g", 0.0879, 0.3178, 0], ["Eu", "2b", 0, 0, 0.5], ["I", "4g", 0.2332, 0.0454, 0], ["I", "4h", 0.1268, 0.7947, 0.5]]}}, "notes_on_the_results": {"notes": ["Through its 6 I, Eu shares edges with 2 Eu. That count leaves out K.", "The relaxed crystal is itself among the listed phases, one built by analogy with a form of K₂CaI₄.", "The magnetic order is undecided, since the lowest states are too close to rank with confidence.", "The gap depends on the order: in r²SCAN+rVV10 and on the same k-points, another state, with opposed spins and no net moment, has a gap that is 0.07 eV wider.", "The band gap is direct, at Γ. Both edges of the gap belong to the majority spin. r²SCAN puts europium's filled 4f states too high, so the real gap may be much wider than r²SCAN's."], "on_the_method": {"known_error": "On compounds with a large volume per atom in our tests, it missed measured formation enthalpies by 0.06 eV per atom and volumes by 1.7% on average. Its competing phases and elements may have used any of our builds. Put on one zero, their energies agreed within 0.13 meV per atom in nine of ten, but about one magnetic run in fifty ended in another state."}}, "run_times": {"relaxation_and_ground_state": ["The learned potential PET-OMat, first guess at the structure, which DFT may not use (14 atoms): 9 s on 4 vCPUs (AMD EPYC).", "Our DFT code, r²SCAN+rVV10 single point, 5 runs (14 atoms, spin-polarised): from 32 s (16 k-points, light settings) to 46 s (16 k-points) on 4 vCPUs (Intel Xeon), summing to 3.1 min.", "Our DFT code, r²SCAN+rVV10 single point, 5 runs (spin-polarised, light settings): from 8 s (28 atoms, 8 k-points) to 39 s (56 atoms, 6 k-points) on 16 vCPUs, summing to 1.9 min.", "Our DFT code, r²SCAN+rVV10 relaxation, 5 runs (spin-polarised): from 14 s (14 atoms, 72 k-points, 2 steps) to 92 s (28 atoms, 40 k-points, 2 steps) on 16 vCPUs, summing to 3.5 min.", "Our DFT code, r²SCAN+rVV10 single point with band energies, 3 runs (14 atoms, spin-polarised): from 10 s (12 k-points, bands at 14 k-points) to 78 s (80 k-points, bands at 87 k-points) on 16 vCPUs, summing to 1.8 min.", "Our DFT code, r²SCAN+rVV10+SOC single point with band energies, 2 runs (14 atoms, 12 k-points): 16 s (with a search for the band edges over many further k-points) and 20 s (bands at 14 k-points) on 16 vCPUs (AMD EPYC).", "Together these used 2.3 vCPU-hours."]}}